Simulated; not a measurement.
{"formula": "Tl2TeI2Cl4", "space_group": "I4/m", "property": "electric field gradients and quadrupole couplings", "method": {"name": "r²SCAN+rVV10", "program": "dft", "known_error": "In our tests on 74 crystals, 83 quadrupole couplings of various elements lay typically 10% from the measured ones, and within 25% four times in five, though small ones can be far off."}, "notes": ["The gradients are for atoms at rest. Vzz is the tensor's principal value of largest size. A coupling is the size of eQVzz/h, for the isotope's tabulated quadrupole moment Q (Stone, IAEA, INDC(NDS)-0833, 2021).", "Spin–orbit coupling is left out, which can move the gradients at and beside Tl, Te and I. In our tests it moved some heavy elements' by next to nothing, and Bi's in Bi₂Se₃ by over half.", "We haven't compared a gradient at Tl with measurement, so the known error doesn't cover it.", "The remaining notes are on the crystal's structure and ground state.", "Without spin–orbit coupling, the gap in r²SCAN+rVV10 of a halide of Tl or Pb is typically about 10% too narrow."], "structure": {"cell": {"a": 7.208, "c": 11.088}, "sites": [["Tl", "4d", 0, 0.5, 0.25], ["Te", "2a", 0, 0, 0], ["I", "4e", 0, 0, 0.2657], ["Cl", "8h", 0.1764, 0.3064, 0]], "relaxed_in": "r²SCAN+rVV10", "starting_structure": "a calculated one, made by putting other elements into a structure from the Materials Project or the Crystallography Open Database and relaxing it with the learned potential PET-OMat"}, "values": {"sites": {"Tl": {"Vzz_1e21_V_per_m2": 2.47, "asymmetry": 0.0}, "Te": {"Vzz_1e21_V_per_m2": -20.0, "asymmetry": 0.0}, "I": {"Vzz_1e21_V_per_m2": 48.0, "asymmetry": 0.0, "isotope": "127I", "quadrupole_coupling_size_MHz": 799, "highest_NQR_line_MHz": 240}, "Cl": {"Vzz_1e21_V_per_m2": 16.0, "asymmetry": 0.14, "Vzz_axis": "at right angles to c (towards a neighbouring Te)", "isotope": "35Cl", "quadrupole_coupling_size_MHz": 31.7, "highest_NQR_line_MHz": 15.9}}}, "ground_state": {"method": "r²SCAN+rVV10", "program": "dft", "energy_above_hull_meV_per_atom": 8, "magnetic_order": "none"}, "notes_on_the_results": {"notes": ["Among the atoms of Cl, Vzz lies along 2 different directions.", "By Löwdin's projections, Cl's p orbital along the axis of Vzz holds 1.61 electrons, and the two across it 1.90 each on average. These counts move charge from anions to cations, so they compare only between sites with like neighbours, and to about 0.03 electron. In our tests such counts followed large changes of a gradient, but not always those of about 10%."]}, "run_times": {"this_property": ["r²SCAN+rVV10 single point with electric field gradients (9 atoms, 5×5×5 k-mesh): 23 s on 4 vCPUs (Intel Xeon).", "r²SCAN+rVV10 single point (9 atoms, 5×5×5 k-mesh): 21 s on 4 vCPUs (Intel Xeon).", "Together these used 2.9 vCPU-minutes."]}}